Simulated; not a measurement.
{"formula": "Bi2CoTiO6", "space_group": "R3", "property": "surface energy and band edges", "of": {"face": "(0 0 0 1)", "terminations": ["Bi, with 3 O at 0.73 Å beneath it as cut", "Co, with 3 O at 0.87 Å beneath it as cut"]}, "method": {"name": "r²SCAN+U (U = 2.3 eV on Co and 1.4 eV on Ti) on a slab", "program": "dft"}, "notes": ["The cut breaks 11.0 Bi–O (2.24 Å) and 11.0 Co–O (2.22 Å) bonds per nm², for the two new faces together.", "The slab's two sides differ, so its energy and stress are their means, and any pair of numbers is in the order of the terminations.", "With a U, the d or f electrons at a face may have several states, and no other was sought.", "The slab is bare and stoichiometric. A learned potential (PET-OMat) chose its cut.", "The values leave out spin–orbit coupling.", "The remaining notes are on the crystal's structure and ground state.", "In our tests on oxides, the gap in r²SCAN with a U missed measured ones by 0.5 eV on average, and was about as often too wide as too narrow.", "With spin–orbit coupling a gap in r²SCAN+U is usually too narrow, so it needn't be nearer the real one than the gap without.", "r²SCAN+U can choose the wrong magnetic order, or give one to a crystal that really has none."], "caution": "Some of these results are doubtful; see the notes after them.", "structure": {"cell": {"a": 5.615, "c": 13.967}, "sites": [["Bi", "3a", 0, 0, 0], ["Bi", "3a", 0, 0, 0.4952], ["Co", "3a", 0, 0, 0.7211], ["Ti", "3a", 0, 0, 0.2188], ["O", "9b", 0.1006, 0.7342, 0.7835], ["O", "9b", 0.1029, 0.337, 0.2808]], "relaxed_in": "r²SCAN+U (U = 2.3 eV on Co and 1.4 eV on Ti)", "starting_structure": "a calculated one from the Alexandria database", "slab": {"atoms": 60, "thickness_A": 27.9, "surface_cell": {"a": 5.61, "b": 5.61, "gamma": 120.0}}}, "values": {"mean_surface_energy_J_per_m2": null, "ionisation_energy_eV": null, "electron_affinity_eV": null}, "ground_state": {"method": "r²SCAN+U", "program": "dft", "energy_above_hull_meV_per_atom": 22, "magnetic_order": "antiferromagnetic"}, "notes_on_the_results": {"notes": ["Those differ slightly, which adds to the error of any difference between the runs, and can by itself fail a check.", "As cut, the slab has an electric field inside, from a polar cut or from charge that passes between its sides, and it wasn't relaxed. Another termination of this face needn't have one. Such a field tilts a slab's levels, and makes its energy depend on its thickness. So its figures are unreliable, and none is given as a value."], "on_the_method": {"known_error": "None applies, since it gives no value."}}, "run_times": {"this_property": ["The learned potential PET-OMat, first guess at the structure, which DFT may not use (20 atoms): 14 s on 4 vCPUs (Intel Xeon).", "The learned potential PET-OMat, screening and relaxations of candidate slabs, 5 runs: from 65 s (at most 96 atoms, 1 face) to 5.7 min (at most 200 atoms, 6 faces) on 16 vCPUs, summing to 12 min.", "r²SCAN+U single point, with its SCF unconverged, 3 runs (100 atoms, spin-polarised, cell with vacuum): from 58 min (8 k-points) to 2.8 h (12 k-points) on 16 vCPUs (Intel Xeon), summing to 5.8 h.", "r²SCAN+U single point (100 atoms, 8 k-points, spin-polarised, cell with vacuum): 2.2 h on 32 vCPUs (Intel Xeon).", "r²SCAN+U single point, 2 runs (20 atoms, spin-polarised): 78 s (48 k-points) and 87 s (56 k-points) on 4 vCPUs (Intel Xeon).", "r²SCAN+U single point, 12 runs (spin-polarised): from 32 s (20 atoms, 72 k-points) to 17 min (120 atoms, 8 k-points, cell with vacuum) on 16 vCPUs (Intel Xeon), summing to 93 min.", "r²SCAN+U single point, 2 runs (120 atoms, 40 k-points, spin-polarised, cell with vacuum): 32 min each on 32 vCPUs (Intel Xeon).", "r²SCAN+U single point, out of memory, 2 runs (100 atoms, spin-polarised, cell with vacuum): 8 s (12 k-points) and 24 s (50 k-points) on 32 vCPUs (Intel Xeon).", "r²SCAN+U relaxation in a fixed cell, 3 runs (spin-polarised): from 49 s (20 atoms, 72 k-points, 6 steps) to 12 min (120 atoms, 6 k-points, cell with vacuum, 8 steps) on 16 vCPUs (Intel Xeon), summing to 17 min.", "r²SCAN+U single point with band energies (120 atoms, 8 k-points, bands at 22 k-points, spin-polarised, cell with vacuum): 12 min on 16 vCPUs (Intel Xeon).", "r²SCAN+U single point with band energies (20 atoms, 32 k-points, bands at 1 k-point, spin-polarised): 34 s on 4 vCPUs (Intel Xeon).", "HSE06 single point with band energies (20 atoms, 32 k-points, bands at 2 k-points, spin-polarised): 2.2 min on 16 vCPUs (AMD EPYC).", "HSE06 single point (80 atoms, 3 k-points, spin-polarised, cell with vacuum): 2.4 h on 32 vCPUs (Intel Xeon).", "Together these used 311 vCPU-hours.", "These runs were for 6 cuts of its faces together."]}}